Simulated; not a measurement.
{"guest": "N", "face": "Rh(100)", "about": "N on the face and between the atoms under it. That bears on whether it gathers at the face of a growing film of Rh, or is buried in it.", "coverage": "3 N atoms in the cell, or 5.2 on each nm². One goes under the face while the others stay on their sites.", "method": "Plane-wave PAW DFT in VASP 6.6.1, with its usual datasets at 450 eV. rev-vdW-DF2 made the structures, from the proposals of the learned potential PET-MAD. RPBE, BEEF-vdW and r²SCAN+rVV10 are single points on those, with all lengths scaled to each one's own lattice. The face is an ideal one, in a small cell with no other defect, and energies are electronic unless they say otherwise. The slab is Rh48, 9.4 Å thick with its lowest 16 atoms held, in a cell of 0.58 nm² by 23 Å. Its k-mesh is 3×3 for structures and 5×5 for energies, which are extrapolated from a Gaussian smearing of 0.2 eV, and have a dipole correction. The slab's runs have no spin, and each state was tested for a magnet from one start in rev-vdW-DF2. Against rev-vdW-DF2's, lengths are +1.2% in RPBE, +1.2% in BEEF-vdW, -0.3% in r²SCAN+rVV10. A depth is measured from the surface that a ball of radius 4 Å traces as it rolls over the film's nuclei. An atom is on the face where that is negative, shallow down to 2.15 Å, and deep from there to 4.3 Å.", "search": "PET-MAD relaxed 64 layers on the lone atom's sites, and DFT 3 of them. The layer is the lowest whose atoms all stay apart and on the face. The atom that goes under is PET-MAD's most weakly bound, among those whose removal moves no other by over 0.9 Å, if there are any. PET-MAD relaxed 146 starts of that atom, on the face and under it, and found 17 minima that leave the other atoms on their sites. DFT relaxed the lowest few of each zone, and also started in up to three shallow holes where PET-MAD has no minimum. A zone's state is the lowest that ended there. Any structure in which whole planes of the film had slid was set aside, even if lower, since these values are for the unfaulted film. PET-MAD then tried 77 bands between near minima, and 48 pushes of the atom. A top is the highest saddle that DFT converged on the lowest route that was found between two states, and was followed down on both sides. A route may begin at any site on the face whose depth is less than −0.8 Å, since moves along the face are taken to be easier. A lower state or route may exist, and a hop this near the face needn't have the bulk's barrier.", "known_errors": ["Our check against measurements, mostly quoted ones, had only lone atoms in pure metals, with no halogen and only two on a lattice site. It added the interstitials' zero-point energies. For the deepest H's energy against the enthalpy of solution in the bulk, in 14 cases (H), rev-vdW-DF2 was off by a mean 0.11 eV (24% of their mean size), and by 21% in the changes between them, which met our mark. The first figure is 42% in RPBE, 52% in BEEF-vdW and 23% in r²SCAN+rVV10. For the face's state against the deepest, beside the enthalpy of segregation, in 15 cases (C, S, Si and H), rev-vdW-DF2 was off by a mean 0.29 eV (23% of their mean size), and by 56% in the changes between them, which missed our mark. The first figure is 25% in RPBE, 25% in BEEF-vdW and 30% in r²SCAN+rVV10. Those on a lattice site were off by 0.70 eV (50%) and 0.75 eV (79%), against measurements that we had marked beforehand as weak.", "For the barriers against measured ones, most of which are of diffusion in the bulk and were set beside the inner hop's, in 15 cases (C, H, N and O), rev-vdW-DF2 was off by a mean 0.24 eV (18% of their mean size), and by 34% in the changes between them, which missed our mark. The first figure is 17% in RPBE, 19% in BEEF-vdW and 19% in r²SCAN+rVV10.", "In random samples, the differences between a case's states and tops moved by a mean 0.01 eV (1% of their mean size) and at most 0.10 eV, in 174 cases, with two more k-points each way in rev-vdW-DF2. Lone atoms' formation energies then moved by a mean 0.01 eV (1% of their mean size) and at most 0.14 eV, in 171 cases. The Bader charges' grid wasn't tested.", "Our DFT code, a second code with its own datasets, differed on the energies between states and tops by a mean 0.02 eV (1% of their mean size) and at most 0.14 eV, in 122 cases, and in r²SCAN+rVV10 by a mean 0.02 eV (1% of their mean size) and at most 0.15 eV, in 122 cases. It didn't repeat the formation energies.", "On lattice sites, a larger slab moved those differences in rev-vdW-DF2 by a mean 0.11 eV (13% of their mean size) and at most 0.53 eV, in 18 cases, and the formation energies by a mean 0.09 eV (5% of their mean size) and at most 0.59 eV, in 20 cases.", "Between the atoms, a larger slab moved those differences in rev-vdW-DF2 by a mean 0.08 eV (4% of their mean size) and at most 0.37 eV, in 9 cases, and the formation energies by a mean 0.05 eV (4% of their mean size) and at most 0.20 eV, in 9 cases.", "With three times the starts, on the same potential, 1 of 119 states and 1 of 15 tops were new or over 0.05 eV lower."], "states": {"on the face": {"mean_formation_energy_eV": {"from": "NH3 less 3/2 H2, in the gas", "rev-vdW-DF2": 0.3, "RPBE": 0.76, "BEEF-vdW": 0.61, "r²SCAN+rVV10": 0.38, "range": "0.46 eV, 90% of their mean size", "signs": "agree"}, "in_rev-vdW-DF2": {"depth_Å": -1.16, "height_over_the_clean_face's_outermost_atoms_Å": 0.82, "nearest_neighbours_Å": {"Rh": [2.01, 2.01, 2.04, 2.04]}, "nearest_other_guest_Å": 3.81, "bader_charge_e": -0.76, "largest_move_of_a_film_atom_Å": 0.15, "strain_energy_of_the_film_without_its_guests_on_the_structures_mesh_eV": 0.61, "wavenumbers_cm-1": "362 369 374", "it_and_its_neighbours_Å": "N 0.00 0.00 0.82; Rh 0.00 1.86 0.06; Rh 0.00 -1.86 0.06; Rh 1.92 0.00 0.15; Rh -1.92 0.00 0.15; N 3.81 3.81 0.82; N -3.81 0.00 0.88"}}, "shallow": {"energy_over_that_on_the_face_eV": {"rev-vdW-DF2": 1.37, "RPBE": 1.27, "BEEF-vdW": 1.15, "r²SCAN+rVV10": 1.37, "range": "0.22 eV, 17% of their mean size", "signs": "agree"}, "in_rev-vdW-DF2": {"depth_Å": 0.59, "height_over_the_clean_face's_outermost_atoms_Å": -0.56, "nearest_neighbours_Å": {"Rh": [1.84, 1.89, 1.92, 1.92]}, "nearest_other_guest_Å": 3.58, "bader_charge_e": -0.73, "largest_move_of_a_film_atom_Å": 0.59, "strain_energy_of_the_film_without_its_guests_on_the_structures_mesh_eV": 1.81, "wavenumbers_cm-1": "500 591 685", "it_and_its_neighbours_Å": "N 0.00 0.00 -0.56; Rh -1.03 1.10 0.49; Rh 1.16 -1.19 0.35; Rh -0.90 -1.11 -1.84; Rh 1.10 0.88 -1.86; N 3.06 -1.08 0.95; N 2.96 2.74 0.86"}}, "deep": {"energy_over_that_on_the_face_eV": {"rev-vdW-DF2": 2.08, "RPBE": 2.03, "BEEF-vdW": 1.93, "r²SCAN+rVV10": 2.2, "range": "0.27 eV, 13% of their mean size", "signs": "agree"}, "in_rev-vdW-DF2": {"depth_Å": 3.32, "height_over_the_clean_face's_outermost_atoms_Å": -3.67, "nearest_neighbours_Å": {"Rh": [2.0, 2.0, 2.01, 2.01, 2.03, 2.03]}, "nearest_other_guest_Å": 5.99, "bader_charge_e": -0.83, "largest_move_of_a_film_atom_Å": 0.26, "strain_energy_of_the_film_without_its_guests_on_the_structures_mesh_eV": 0.99, "wavenumbers_cm-1": "426 468 483", "it_and_its_neighbours_Å": "N 0.00 0.00 -3.67; Rh 2.00 0.00 -3.69; Rh -2.00 0.00 -3.69; Rh 0.00 2.01 -3.68; Rh 0.00 -2.01 -3.68; Rh 0.00 0.00 -1.65; Rh 0.00 0.00 -5.70; N 3.81 0.00 0.95; N 3.81 3.81 0.94"}}}, "barriers": {"rates": "By transition-state theory for one atom, at kT/h over the highest in free energy of the top and the two states, with no tunnelling or count of equivalent paths. Only that atom vibrates, harmonically and as in rev-vdW-DF2, with modes under 50 cm⁻¹ raised to that. At a top it has the two modes across its own motion.", "°C": [200, 300, 400], "from the face to the shallow state": {"route": "PET-MAD's route has 2 saddles, of which DFT tried the highest 1. DFT tried the tops of 2 routes.", "inward": {"barrier_eV": {"rev-vdW-DF2": 1.5, "RPBE": 1.38, "BEEF-vdW": 1.29, "r²SCAN+rVV10": 1.49, "range": "0.21 eV, 15% of their mean size"}, "rev-vdW-DF2_zero_point_change_to_the_top_eV": 0.01, "rev-vdW-DF2_prefactor_at_300_°C_per_s": "4.2e+12", "log10_rate_constant_per_s": {"rev-vdW-DF2": [-3.5, -0.7, 1.3], "RPBE": [-2.1, 0.4, 2.2], "BEEF-vdW": [-1.2, 1.2, 2.9], "r²SCAN+rVV10": [-3.4, -0.6, 1.3], "range": [2.3, 1.9, 1.6]}}, "outward": {"barrier_eV": {"rev-vdW-DF2": 0.13, "RPBE": 0.11, "BEEF-vdW": 0.14, "r²SCAN+rVV10": 0.12, "range": "0.03 eV, 24% of their mean size"}, "rev-vdW-DF2_zero_point_change_to_the_top_eV": -0.03, "rev-vdW-DF2_prefactor_at_300_°C_per_s": "8.6e+12", "log10_rate_constant_per_s": {"rev-vdW-DF2": [11.8, 12.0, 12.2], "RPBE": [12.0, 12.2, 12.4], "BEEF-vdW": [11.8, 12.0, 12.2], "r²SCAN+rVV10": [11.9, 12.1, 12.3], "range": [0.2, 0.2, 0.2]}}, "top_in_rev-vdW-DF2": {"depth_Å": 0.12, "height_over_the_clean_face's_outermost_atoms_Å": -0.3, "nearest_neighbours_Å": {"Rh": [1.82, 1.9, 1.92, 2.22]}, "nearest_other_guest_Å": 3.73, "bader_charge_e": -0.77, "largest_move_of_a_film_atom_Å": 0.84, "strain_energy_of_the_film_without_its_guests_on_the_structures_mesh_eV": 1.8, "wavenumbers_cm-1": "541 746", "it_and_its_neighbours_Å": "N 0.00 0.00 -0.30; Rh -0.53 1.52 0.55; Rh 1.51 -1.06 0.18; Rh -0.57 -1.00 -1.83; Rh 1.35 0.91 -1.80; N 3.39 -0.97 0.89; N 3.31 2.85 0.91"}, "minima_on_its_two_sides_in_rev-vdW-DF2": {"outer": {"is": "on the face", "depth_Å": -1.16, "eV_against_the_top_on_the_structures_mesh": -1.55}, "inner": {"is": "shallow", "depth_Å": 0.58, "eV_against_the_top_on_the_structures_mesh": -0.15}}}, "from the shallow state to the deep state": {"route": "PET-MAD's route has 3 saddles, of which DFT tried the highest 2. DFT tried the tops of 2 routes.", "inward": {"barrier_eV": {"rev-vdW-DF2": 1.91, "RPBE": 1.81, "BEEF-vdW": 1.82, "r²SCAN+rVV10": 1.99, "range": "0.18 eV, 10% of their mean size"}, "rev-vdW-DF2_zero_point_change_to_the_top_eV": -0.03, "rev-vdW-DF2_prefactor_at_300_°C_per_s": "8.3e+12", "log10_rate_constant_per_s": {"rev-vdW-DF2": [-7.2, -3.6, -1.1], "RPBE": [-6.1, -2.8, -0.4], "BEEF-vdW": [-6.2, -2.9, -0.5], "r²SCAN+rVV10": [-8.0, -4.3, -1.7], "range": [1.9, 1.5, 1.3]}}, "outward": {"barrier_eV": {"rev-vdW-DF2": 1.19, "RPBE": 1.05, "BEEF-vdW": 1.04, "r²SCAN+rVV10": 1.16, "range": "0.15 eV, 14% of their mean size"}, "rev-vdW-DF2_zero_point_change_to_the_top_eV": 0.0, "rev-vdW-DF2_prefactor_at_300_°C_per_s": "5.9e+12", "log10_rate_constant_per_s": {"rev-vdW-DF2": [0.1, 2.3, 3.9], "RPBE": [1.6, 3.6, 5.0], "BEEF-vdW": [1.7, 3.6, 5.0], "r²SCAN+rVV10": [0.4, 2.6, 4.1], "range": [1.6, 1.3, 1.1]}}, "top_in_rev-vdW-DF2": {"depth_Å": 1.95, "height_over_the_clean_face's_outermost_atoms_Å": -2.17, "nearest_neighbours_Å": {"Rh": [1.83, 1.88, 1.89]}, "nearest_other_guest_Å": 4.64, "bader_charge_e": -0.73, "largest_move_of_a_film_atom_Å": 0.86, "strain_energy_of_the_film_without_its_guests_on_the_structures_mesh_eV": 2.72, "wavenumbers_cm-1": "578 755", "it_and_its_neighbours_Å": "N 0.00 0.00 -2.17; Rh -1.59 0.50 -1.41; Rh 0.87 -1.60 -1.72; Rh 0.88 0.51 -3.76; N -3.02 2.40 1.01; N -3.02 -1.52 1.01"}, "minima_on_its_two_sides_in_rev-vdW-DF2": {"outer": {"is": "shallow", "depth_Å": 1.54, "eV_against_the_top_on_the_structures_mesh": -1.45}, "inner": {"is": "deep", "depth_Å": 2.52, "eV_against_the_top_on_the_structures_mesh": -1.07}}}}, "run_times": ["rev-vdW-DF2 single points on a crystal at several volumes in VASP (1 atoms): 361 s on 16 vCPUs (AMD EPYC).", "RPBE single points on a crystal at several volumes in VASP (1 atoms): 28 s on 16 vCPUs (Intel Xeon).", "BEEF-vdW single points on a crystal at several volumes in VASP (1 atoms): 242 s on 16 vCPUs (Intel Xeon).", "r²SCAN+rVV10 single points on a crystal at several volumes in VASP (1 atoms): 82 s on 16 vCPUs (AMD EPYC).", "a search with the learned potential PET-MAD, 9 runs (48 to 51 atoms): 12 to 2,390 s each on 16 vCPUs (AMD EPYC, Intel Xeon).", "rev-vdW-DF2 relaxation of a slab in VASP, with the learned potential PET-MAD choosing the steps, 15 runs (48 to 51 atoms): 547 to 2,538 s each on 16 vCPUs (AMD EPYC, Intel Xeon).", "rev-vdW-DF2 single point on a slab in VASP, with Bader's charges by critic2, 8 runs (48 to 51 atoms): 792 to 1,428 s each on 16 vCPUs (AMD EPYC, Intel Xeon).", "RPBE, BEEF-vdW and r²SCAN+rVV10 single points on a slab in VASP, 6 runs (48 to 51 atoms): 4,047 to 7,329 s each on 16 vCPUs (AMD EPYC, Intel Xeon).", "rev-vdW-DF2 test for spin in VASP (48 atoms): 4,755 s on 16 vCPUs (AMD EPYC).", "rev-vdW-DF2 test for spin, force constants of a guest, and single point without it in VASP, 5 runs (51 atoms): 2,039 to 4,517 s each on 16 vCPUs (AMD EPYC, Intel Xeon).", "rev-vdW-DF2 search for a saddle in VASP, with the learned potential PET-MAD choosing the steps, 6 runs (51 atoms): 1,295 to 2,167 s each on 16 vCPUs (AMD EPYC, Intel Xeon).", "rev-vdW-DF2 relaxations from a saddle's two sides in VASP, with the learned potential PET-MAD choosing the steps, 2 runs (51 atoms): 3,865 to 5,412 s each on 16 vCPUs (AMD EPYC, Intel Xeon).", "rev-vdW-DF2 relaxation of a molecule, and its single points in four functionals, in VASP, 2 runs (2 to 4 atoms): 132 to 197 s each on 16 vCPUs (AMD EPYC, Intel Xeon)."]}